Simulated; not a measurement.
{"formula": "Sc5MnCu4", "space_group": "P4/mmm", "property": "magnetocrystalline anisotropy and orbital moments", "method": {"name": "r²SCAN with spin–orbit coupling, in the projected form, by second variation, summed by tetrahedra", "program": "dft", "known_error": "On 20 ferromagnetic metals in our tests, given their measured structures and orders, it had the measured easy direction for 16 and the anisotropy constant within a factor of two for 10, but another order can reverse its sign. r²SCAN has no unique form for spins that can tilt. On 60 random magnets with small cells, in the DFT code but with smearing, older PAW data and coarser k-meshes, the spin–orbit part in its multicollinear form, which we trust less, differed from the projected form's by a median of 21%, and had the other sign for 6. In the projected form, second variation came within 10% of self-consistent runs for 56 of the 58 of those that had both."}, "notes": ["In the calculated order, spins are opposed in half of the Mn–Mn pairs at 3.23 Å and in all at 4.57 Å. The real crystal's pattern can be another.", "The anisotropy is for 0 K, and includes the dipolar energy. We haven't tested the orbital moments against measurements.", "The remaining notes are on the crystal's structure and ground state.", "r²SCAN can give a metal moments that are too large, or that the real one lacks, and can choose the wrong order."], "caution": "The crystal's structure or ground state is in some doubt; see the notes after the results.", "values": {"anisotropy_constant_MJ_per_m3": 0.029, "anisotropy_energy_meV_per_magnetic_atom": 0.032, "easy_axis": "a", "hard_axis": "b", "direction_is_clear_of_the_k_point_error": true, "orbital_moments_μB": {"spins along a": {"Mn": 0.007}, "spins along c": {"Mn": 0.009}}}, "structure": {"cell": {"a": 3.232, "c": 16.703}, "sites": [["Sc", "1a", 0, 0, 0], ["Sc", "2g", 0, 0, 0.1944], ["Sc", "2g", 0, 0, 0.3889], ["Mn", "1d", 0.5, 0.5, 0.5], ["Cu", "2h", 0.5, 0.5, 0.0957], ["Cu", "2h", 0.5, 0.5, 0.2934]], "relaxed_in": "r²SCAN", "starting_structure": "a calculated one from the Alexandria database"}, "ground_state": {"method": "r²SCAN", "program": "dft", "energy_above_hull_meV_per_atom": 24, "magnetic_order": "antiferromagnetic"}, "notes_on_the_results": {"notes": ["Spin–orbit coupling is added to the collinear state by second variation. In r²SCAN the spin moments within atomic spheres are Mn ±3.95 μB.", "The easiest direction is a. Spins along c cost 0.0317 meV per magnetic atom more, and along b, the hardest, 0.0748. The barrier between the first two is K = 0.0291 MJ/m³, to within about 0.0004 from the k-points and how they are summed. The order has less symmetry than the crystal, and this is for the domain whose spins are reversed by the shortest step along b and kept by that along a.", "In meV per magnetic atom, the energy along c less that along a is made of −0.015 from spin–orbit coupling in second variation with smearing, +0.001 from removing the smearing and +0.046 from the dipolar fields between the atoms (without a sample's shape). Half the change in each element's spin–orbit energy is Sc −0.014, Mn −0.011, Cu +0.010. That splits what two elements cause together equally between them, and would add up to the first part if second order were exact.", "Orbital moments are means over a site's atoms, projected on orthogonalised (Löwdin) atomic orbitals, in second variation, and positive where parallel to the atom's spin.", "The dipolar part is summed over the spin density of the run without spin–orbit coupling. It leaves out each atom's field on itself, taking an atom to be all the points that lie nearest to it. With touching spheres as the atoms, it would be +0.042 meV per magnetic atom, in place of +0.046.", "In its projected form, r²SCAN sees the spin density only along the direction that is being tested, so a tilt of the spins away from that direction has no exchange field.", "The finest k-mesh has 1,120 points. The directions' energies are summed on it by tetrahedra, which have no smearing but converge more slowly with the k-mesh. The density, the spin and orbital moments and the elements' shares have a Gaussian smearing of 0.1 eV. The PAW data and the cutoff, of 528 eV, are the defaults of the DFT code.", "The remaining notes are on the crystal's structure and ground state.", "In its magnetic order, a distortion strains the crystal by up to 0.7%, which is averaged out in the structure that is given."]}, "run_times": {"this_property": ["r²SCAN single point (20 atoms, 140 k-points, spin-polarised): 67 s on 8 vCPUs (Intel Xeon).", "NumPy and SciPy, dipolar sum over the spin density: 15 s on 8 vCPUs (Intel Xeon).", "r²SCAN single point with force-theorem magnetic anisotropy, continued from the converged state, 2 runs (20 atoms, 140 k-points, spin-polarised): 6.1 min and 16 min (1,120-point k-mesh for the non-self-consistent bands) on 8 vCPUs (Intel Xeon).", "Together these used 3.1 vCPU-hours."]}}